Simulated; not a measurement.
{"formula": "La5YIn6", "space_group": "Immm", "property": "orbital make-up of the electronic states", "method": {"name": "r²SCAN, with Löwdin's projections of the states", "program": "our DFT code", "known_error": "In our tests on 61 crystals, our DFT code and VASP agreed within 0.05 eV on a centre and 1 point on a share nine times in ten, but another choice of orbitals often changes a share by 10 to 60% of itself, and typically moves a centre by 0.1 eV, or by 0.3 for an early metal's d and 0.7 for a metal's p."}, "notes": ["Our DFT code projects the states on free atoms' orbitals, made orthogonal by Löwdin's method, and our own script averages over energy, so counts and shares are approximate.", "A shell's centre is the mean energy of the middle 80% of its filled states, over all its element's atoms, and its marks are the means around their 10% and 90% points. Its count includes its share of the bonds, so a formally empty shell has one too.", "Energies are from the Fermi level, and states are counted down to −12 eV, or −17 for La 5d, Y 4d, In 5s and In 5p. A shell may have gaps between its marks, so its centre is a mean and needn't be a level. Weight in a distant band can pull a mark far out, and the centre too.", "Densities of states are of both spins, and are converged to about 5%, except beside narrow peaks and in dips. Those at the Fermi level are averaged over about 0.1 eV, so beside a steep edge they take in its tail.", "The rest of the states lies in shells that aren't named, such as most elements' outer s, or in no orbital, as between the atoms. Most metals' empty p shells aren't projected on, so their neighbours' counts and shares take in part of that weight.", "The d shells of La and Y are wide enough to take in part of the neighbours' states, so their weight in the filled states and at the Fermi level can be too high.", "The f shell of La is empty in the free atom, so its count is mixed in from other states, and its weight in the filled states and at the Fermi level depends much on the projection.", "These states are calculated without spin–orbit coupling, which would split In 5p."], "values": {"filled_shells": {"La 5d": {"electrons_per_atom": 2.2, "centre_eV": -1.77, "lower_mark_eV": -5.3, "upper_mark_eV": -0.3}, "La 4f": {"electrons_per_atom": 0.1, "centre_eV": -1.02, "lower_mark_eV": -3.2, "upper_mark_eV": -0.2}, "Y 4d": {"electrons_per_atom": 2.0, "centre_eV": -1.85, "lower_mark_eV": -5.3, "upper_mark_eV": -0.3}, "In 5s": {"electrons_per_atom": 1.2, "centre_eV": -5.44, "lower_mark_eV": -6.5, "upper_mark_eV": -3.4}, "In 5p": {"electrons_per_atom": 2.0, "centre_eV": -1.59, "lower_mark_eV": -4.0, "upper_mark_eV": -0.5}}, "states_at_the_fermi_level_per_eV_per_atom": 0.44, "mean_states_per_eV_per_atom_in_ranges_from_the_fermi_level": {"−1.5 to 0 eV": 0.73, "−0.3 to 0 eV": 0.66, "0 to 0.3 eV": 0.38, "0 to 1.5 eV": 1.16}, "shares_at_the_fermi_level_percent": {"La 5d": 55, "In 5p": 22, "Y 4d": 9, "La 4f": 6, "In 5s": 4, "the rest": 3}, "states_at_the_fermi_level_per_eV_per_atom_of_its_element": {"La 5d": 0.59, "La 4f": 0.062, "Y 4d": 0.49, "In 5s": 0.036, "In 5p": 0.2}}, "structure": {"cell": {"a": 5.568, "b": 7.786, "c": 16.694}, "sites": [["La", "2a", 0, 0, 0], ["La", "4i", 0, 0, 0.3237], ["La", "4j", 0.5, 0, 0.1625], ["Y", "2d", 0.5, 0, 0.5], ["In", "4h", 0, 0.2262, 0.5], ["In", "8l", 0, 0.2625, 0.1608]], "relaxed_in": "r²SCAN", "starting_structure": "a calculated one from the Alexandria database"}, "ground_state": {"method": "r²SCAN", "program": "our DFT code", "energy_above_hull_meV_per_atom": 22, "magnetic_order": "none"}, "notes_on_the_results": {"notes": ["Within 1.5 eV of the Fermi level the density of states, per eV and atom and averaged over about 0.1 eV, is highest (1.91) at +0.80 eV. Within 1.5 eV of the Fermi level it is lowest (0.37) at +0.25 eV."]}, "run_times": {"this_property": ["Our DFT code, r²SCAN single point with density of states (12 atoms, 7×7×7 k-mesh, 13×13×13 k-mesh for the density of states): 1.7 min on 16 vCPUs (AMD EPYC)."]}}